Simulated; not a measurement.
{"formula": "C6H6Br2Cl2CuN4", "space_group": "P2_1/c", "property": "refractive index and optical absorption", "method": {"name": "r²SCAN+rVV10 by independent particles, moved to HSE06's gap, without excitons, local fields, phonons or spin–orbit coupling", "program": "dft", "known_error": "We have no test on magnets, and in our tests on 54 other crystals with direct gaps over 1.2 eV, it missed the refractive index measured below the gap by 3% on average."}, "notes": ["The onsets share the error of HSE06's gap. In our tests on 44 magnetic insulators of 3d metals, HSE06 missed the measured gap, mostly an edge of absorption, by 0.7 eV on average, and was usually too wide.", "The remaining notes are on the crystal's structure and ground state.", "Another structure of this formula may hold other molecules, as an isomer does, and then isn't a form of the same compound.", "r²SCAN binds monovalent Cu in halides too weakly against divalent Cu and the metal, by 0.3 to 0.5 eV for each Cu atom in our tests against measurement. So it makes the real CuCl, CuBr and CuI unstable, and halides with less Cu too stable.", "Without a U, the gap in r²SCAN+rVV10 of a compound with moments on an open d shell can be several times too narrow.", "r²SCAN+rVV10 can choose the wrong magnetic order, or give one to a crystal that really has none."], "caution": "Some of these results are doubtful; see the notes after them.", "values": {"refractive_index_at_long_wavelengths": 1.78, "electronic_permittivity": 3.18, "refractive_index_at_589_nm": 1.82, "refractive_index_at_589_nm_by_polarisation": {"at 22° from a": 1.65, "along b": 1.82, "at 26° from c": 1.96}, "birefringence_at_long_wavelengths": 0.289, "birefringence_at_589_nm": 0.306, "abbe_number": 31, "onset_of_direct_absorption_at_1_per_μm_eV": 3.2, "onset_above_band_gap_eV": 0.21, "onset_of_direct_absorption_at_10_per_μm_eV": 4.89, "direct_absorption_at_589_nm_per_μm": 0, "efficiency_of_an_ideal_solar_cell_0.5_μm_thick_by_direct_absorption_percent": 1.9}, "structure": {"cell": {"a": 3.742, "b": 14.991, "c": 9.765, "beta": 93.71}, "sites": [["Cu", "2a", 0, 0, 0], ["C", "4e", 0.0318, 0.1959, 0.7064], ["C", "4e", 0.145, 0.6325, 0.8754], ["C", "4e", 0.1774, 0.5568, 0.7939], ["N", "4e", 0.0279, 0.573, 0.6685], ["N", "4e", 0.096, 0.1571, 0.8292], ["H", "4e", 0.1146, 0.2366, 0.186], ["H", "4e", 0.234, 0.18, 0.9155], ["H", "4e", 0.3006, 0.4935, 0.8186], ["Br", "4e", 0.3076, 0.6439, 0.0596], ["Cl", "4e", 0.4259, 0.0997, 0.1003]], "relaxed_in": "r²SCAN+rVV10", "starting_structure": "a measured one from the Crystallography Open Database"}, "ground_state": {"method": "r²SCAN+rVV10", "program": "dft", "energy_above_hull_meV_per_atom": 289, "magnetic_order": "ferromagnetic", "kind_of_order_is_decided_in_this_method": false}, "notes_on_the_results": {"notes": ["Every transition is moved up by 1.68 eV, which makes the least direct gap 3.02 eV, as in HSE06. The band gap in HSE06 is 2.99 eV, and without phonons nothing is absorbed between the two.", "The transition across r²SCAN+rVV10's least direct gap, at Γ, is forbidden or nearly so: its Kane energy 2|p|²/m is under 0.01 eV. The first transition at that point whose mean Kane energy is 1 eV or more lies 1.87 eV higher.", "Some polarisation reaches 1 per μm at 3.13 eV, and each has done so by 3.65 eV. But they don't all reach it at once until 4.17 eV.", "Up to 10 eV, the mean ε₂, smoothed by 0.1 eV, has peaks of 1.4 at 5.0 eV, 0.65 at 5.7 eV, 3.2 at 7.2 eV and 4.0 at 8.0 eV.", "Sunlight (AM1.5G) offers 1.9 mA/cm² above the band gap of 2.99 eV, of which a film 500 nm thick on a mirror, with no reflection at its front, absorbs 0.8. With only the radiative loss of a perfect absorber with that gap, a film's efficiency would be 1.9%. That is as uncertain as the absorption near the edge.", "The shift exceeds the gap that it corrects, so the strength of the absorption near the edge is uncertain. Where that absorption is strong, the index is uncertain too, even at long wavelengths. In a magnet one shift for all transitions is crude, and those within an ion's own shell, which colour many such crystals, are missing. Local fields would lower the index and the absorption most for light polarised perpendicular to its chains.", "The remaining notes are on the crystal's structure and ground state.", "Its volume ends 5% smaller than in the measured structure from which it began. The calculation leaves out thermal and zero-point expansion.", "Another structure of this formula, in space group C2/c, lies 57 meV per atom below the crystal.", "The magnetic order is undecided, since the lowest states are too close to rank with confidence.", "The gap depends on the order: in r²SCAN+rVV10 and on the same k-points, another state, with opposed spins and no net moment, has a gap that is 0.15 eV wider."]}, "run_times": {"this_property": ["HSE06 single point with band energies (42 atoms, 20 k-points, bands at 7 k-points, spin-polarised): 66 s on 32 vCPUs (AMD EPYC).", "r²SCAN+rVV10 single point with independent-particle optics (42 atoms, 80 k-points, 218 bands, k·p interpolation between the k-points, spin-polarised): 3.0 min on 16 vCPUs (AMD EPYC).", "r²SCAN+rVV10 single point with independent-particle optics (42 atoms, 80 k-points, 1 k-point for the optics, 53 empty bands, spin-polarised): 91 s on 16 vCPUs (AMD EPYC).", "Together these used 1.8 vCPU-hours."]}}